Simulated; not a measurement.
{"formula": "BaCO3", "space_group": "R3m", "property": "spontaneous polarisation and its reversal", "method": {"name": "r²SCAN, by the Berry phase along a path from a relaxed non-polar structure, at 0 K", "program": "The DFT code, with our own scripts for that structure, the path, the branch and the barrier", "known_error": "In our tests on 22 ferroelectric phases, the polarisation at 0 K was typically 28% from the one measured at finite temperature and usually too high, by half or more in all five with barriers under 5 meV per atom. At worst it was 6.6 times the measured one in SrBi₂Ta₂O₉ and 3.5 times in Sn₂P₂S₆, or 1.9 and 2.3 times other published values, which we took up only after seeing those misses. No measurement tests the barrier or the field."}, "notes": ["The polarisation is the change from the reference, a non-polar structure halfway to the reversed crystal, on the one branch that the Berry phase follows over 6 points of a path from there to the crystal, which are interpolated and not relaxed. It is the charge that this route carries, and one that moves other atoms, or turns whole molecules, can give another size or the opposite sign.", "The reference was relaxed with its symmetry held, and is given with its own axes, origin and order of sites.", "The reference is the top of the path. Another route could be easier.", "The ideal field comes from the path's steepest slope of the energy against the polarisation, with the whole crystal turning over at once. Real crystals switch at far lower fields, by moving the walls between domains, if they don't break down first.", "The remaining notes are on the crystal's structure and ground state.", "A real form can lie above another if it is made at high pressure or temperature. DFT can also misrank two forms, as r²SCAN puts rutile above anatase, and hcp Co above bcc.", "The gap in r²SCAN is typically 20 to 30% too narrow, by our tests."], "caution": "Some of these results are doubtful; see the notes after them.", "values": {"spontaneous_polarisation_μC_per_cm2": 22.5, "switching_barrier_upper_bound_meV_per_atom": 52.8, "polar_well_depth_upper_bound_meV_per_atom": 52.8, "ideal_switching_field_upper_bound_MV_per_cm": 44.5, "its_components_along_the_axes_μC_per_cm2": {"c": 22.5}, "quanta_between_branches_μC_per_cm2": {"c": 193}, "shifts_along_the_polarisation_Å": {"Ba": 0.56, "C": 0.03, "O": 0.0}, "reference_band_gap_eV": 4.78, "reference_energy_above_the_crystal_meV_per_atom": 52.8, "reference_structure": {"space_group": "R32", "cell": {"a": 5.365, "c": 10.235}, "sites": [["Ba", "3a", 0, 0, 0], ["C", "3b", 0, 0, 0.5], ["O", "9e", 0.2402, 0, 0.5]]}}, "structure": {"cell": {"a": 5.359, "c": 9.034}, "sites": [["Ba", "3a", 0, 0, 0], ["C", "3a", 0, 0, 0.4413], ["O", "9b", 0.1388, 0.8612, 0.4384]], "relaxed_in": "r²SCAN", "starting_structure": "a calculated one from the Materials Project"}, "ground_state": {"method": "r²SCAN", "program": "dft", "energy_above_hull_meV_per_atom": 21, "magnetic_order": "none"}, "notes_on_the_results": {"notes": ["The shifts of the crystal's sites run from the reference to the crystal, and are measured from the mean of the O atoms. The largest shift in any direction is 0.67 Å, of O.", "The path has a gap at every point that was calculated.", "The search went on to far references, which take a large shear, or a shift of over 1.2 Å for some atom or 0.56 Å as a root mean square, but any that DFT was given couldn't be relaxed, or changed too far as it relaxed.", "The remaining notes are on the crystal's structure and ground state.", "The crystal lies 21 meV per atom above another structure of this formula, a measured one (COD 9013804) in space group Pnma."]}, "run_times": {"this_property": ["r²SCAN relaxation, 4 runs (5 atoms): from 6 s (5×5×5 k-mesh, 2 steps) to 24 s (144 k-points, 17 steps) on 4 vCPUs (AMD EPYC), summing to 49 s.", "r²SCAN relaxation (5 atoms, 480 k-points, 2 steps): 8 s on 16 vCPUs (AMD EPYC).", "r²SCAN single point (5 atoms, 484 k-points): 8 s on 4 vCPUs (AMD EPYC).", "r²SCAN single point with band energies, 2 runs (5 atoms, 5×5×5 k-mesh): 6 s (bands at 3 k-points) and 10 s (bands at 91 k-points) on 4 vCPUs (AMD EPYC).", "r²SCAN single point with Berry-phase polarisation, 6 runs (5 atoms, 6×6×6 k-mesh): 6 to 8 s each on 4 vCPUs (AMD EPYC), summing to 42 s.", "Together these used 9.8 vCPU-minutes."]}}